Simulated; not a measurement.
{"formula": "Pd2BiSb", "space_group": "P-6m2", "property": "relaxed structure and formation energy", "method": {"name": "r²SCAN", "program": "dft", "known_error": "On compounds other than oxides and halides in our tests, it missed measured formation enthalpies by 0.06 eV per atom and volumes by 1.6% on average. Its competing phases and elements may have used any of our builds. Put on one zero, their energies agreed within 0.13 meV per atom in nine of ten, but about one magnetic run in fifty ended in another state."}, "notes": ["A learned potential took the relaxation's first steps, and DFT finished it. No distortion of lower symmetry was looked for, except any that an order of spins or orbitals brings, so the crystal may be unstable against one.", "The values with spin–orbit coupling rest on a further run, with no atom moved. All the others leave it out. In our tests on four compounds of Pb, formation energies lay 0.12 eV per atom below measured enthalpies on average without the coupling, and 0.03 below with it.", "The hull is built from a list of measured and predicted phases of these elements, in the same method. Most of those were relaxed by a learned potential and then loosely by DFT, which in a few left the potential's cell as it was.", "In our tests the cohesive energies of 22 transition metals missed by 0.4 eV per atom on average, and a compound carries its elements' errors in proportion.", "Without spin–orbit coupling, which lowers free atoms of Tl, Pb, Bi and Po, the cohesive energy is too high.", "The states at the Fermi level are averaged over about 0.1 eV.", "The formation energy is relative to fcc Pd (ferromagnetic in r²SCAN, unlike the real metal; the moments lower that metal by about 10 meV per Pd atom), rhombohedral Bi and rhombohedral Sb.", "The relaxed crystal is itself among the listed phases, one from the Materials Project."], "structure": {"cell": {"a": 4.18, "c": 5.723}, "sites": [["Pd", "2g", 0, 0, 0.257], ["Bi", "1c", "1/3", "2/3", 0], ["Sb", "1f", "2/3", "1/3", 0.5]], "relaxed_in": "r²SCAN", "before_relaxation": {"source": "a calculated one from the Materials Project", "space_group": "P-6m2", "cell": {"a": 4.19, "c": 5.693}, "sites": [["Pd", "2g", 0, 0, 0.2565], ["Bi", "1c", "1/3", "2/3", 0], ["Sb", "1f", "2/3", "1/3", 0.5]]}}, "values": {"formation_energy_eV_per_atom": -0.356, "energy_above_hull_meV_per_atom": 12, "cohesive_energy_eV_per_atom": 3.61, "band_gap_eV": 0.0, "states_at_fermi_level_per_eV_per_atom": 0.44, "unenhanced_sommerfeld_coefficient_mJ_per_K2_per_mol_of_atoms": 1.03, "density_g_per_cm3": 10.42, "volume_Å3_per_atom": 21.65, "magnetic_order": "none", "formation_energy_with_spin_orbit_eV_per_atom": -0.324, "band_gap_with_spin_orbit_eV": 0.0, "states_at_fermi_level_with_spin_orbit_per_eV_per_atom": 0.46, "dimensions_of_bonding": 3, "is_polar": false, "nearest_neighbours_Å": {"Pd–Pd": 2.78, "Pd–Sb": 2.79, "Pd–Bi": 2.83}, "neighbours": {"Pd": "2 Pd at 2.78 and 2.94 Å, 3 Sb at 2.79 Å and 3 Bi at 2.83 Å", "Bi": "6 Pd at 2.83 Å [distorted trigonal prism]", "Sb": "6 Pd at 2.79 Å"}, "shortest_distances_of_other_pairs_Å": {"Bi–Sb": 3.74}, "lowest_mixture_of_other_formulas": [{"formula": "Pd3Bi2Sb", "space_group": "Cmcm", "share_of_atoms": 0.5, "formation_energy_eV_per_atom": -0.345, "structure_is_from": "Alexandria"}, {"formula": "Pd3BiSb2", "space_group": "Cmcm", "share_of_atoms": 0.5, "formation_energy_eV_per_atom": -0.387, "structure_is_by_analogy": true}], "energy_above_that_mixture_meV_per_atom": 10}, "notes_on_the_results": {"notes": ["The crystal lies 12 meV per atom above another structure of this formula, one from Alexandria in space group Pbcm. That structure has a formation energy of −0.368 eV per atom and 21.6 Å³ per atom, and is listed with 16 atoms in its primitive cell. On its own mesh of k-points, that structure's gap is zero in r²SCAN.", "No lower state came from starting with parallel spins."]}, "run_times": {"relaxation_and_ground_state": ["The learned potential PET-MAD, first guess at the structure, which DFT may not use (4 atoms): 12 s on 4 vCPUs (AMD EPYC).", "r²SCAN single point, 4 runs (4 atoms): from 4 s (486 k-points, light settings) to 12 s (486 k-points, spin-polarised, light settings) on 4 vCPUs, summing to 28 s.", "r²SCAN relaxation (4 atoms, 567 k-points, 5 steps): 3 s on one H100 GPU.", "r²SCAN relaxation (4 atoms, 3,072 k-points, 4 steps): 20 s on 16 vCPUs (Intel Xeon).", "r²SCAN single point with band energies (4 atoms, 700 k-points, bands at 218 k-points): 13 s on 16 vCPUs (Intel Xeon).", "r²SCAN single point with density of states (4 atoms, 1,960 k-points): 29 s on 4 vCPUs (Intel Xeon Platinum 8488C).", "r²SCAN+SOC single point with density of states (4 atoms, 1,960 k-points): 15 s on 16 vCPUs (AMD EPYC).", "Together these used 17 vCPU-minutes and 3 s of an H100."]}}